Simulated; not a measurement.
{"formula": "MoRu3", "space_group": "Imm2", "property": "electric field gradients and quadrupole couplings", "method": {"name": "r²SCAN", "program": "dft", "known_error": "In our tests on 74 crystals, 83 quadrupole couplings of various elements lay typically 10% from the measured ones, and within 25% four times in five, though small ones can be far off."}, "notes": ["The gradients are for atoms at rest. Vzz is the tensor's principal value of largest size. A coupling is the size of eQVzz/h, for the isotope's tabulated quadrupole moment Q (Stone, IAEA, INDC(NDS)-0833, 2021). A site's number counts its element's sites in the structure's order."], "caution": "Some of these results are doubtful; see the notes after them.", "values": {"sites": {"Mo": {"Vzz_1e21_V_per_m2": -3.37, "asymmetry": 0.13, "Vzz_axis": "along b", "isotope": "95Mo", "quadrupole_coupling_size_MHz": 1.79, "highest_NQR_line_MHz": 0.536}, "Ru1": {"Vzz_1e21_V_per_m2": 0.45, "asymmetry": 0.34, "isotope": "101Ru", "quadrupole_coupling_size_MHz": 5.04, "highest_NQR_line_MHz": 1.48}, "Ru2": {"Vzz_1e21_V_per_m2": -1.15, "asymmetry": 0.76, "isotope": "101Ru", "quadrupole_coupling_size_MHz": 12.8, "highest_NQR_line_MHz": 3.53}}}, "structure": {"cell": {"a": 2.733, "b": 8.647, "c": 4.731}, "sites": [["Mo", "2a", 0, 0, 0], ["Ru", "2b", 0, 0.5, 0.0032], ["Ru", "4d", 0, 0.2483, 0.6708]], "relaxed_in": "r²SCAN", "starting_structure": "a calculated one from the Alexandria database"}, "ground_state": {"method": "r²SCAN", "program": "dft", "energy_above_hull_meV_per_atom": 32, "magnetic_order": "none"}, "notes_on_the_results": {"notes": ["By Löwdin's projections, Mo's d orbitals hold 5.20 electrons, and dxy + dx²−y² − (dxz + dyz)/2 − dz² is 0.00, with z along the axis of Vzz. These counts move charge from anions to cations, so they compare only between sites with like neighbours, and to about 0.03 electron. A positive imbalance makes Vzz more positive, but uneven p orbitals, which aren't counted, often outweigh it.", "At Ru1 and Ru2, a coarser mesh of k-points may change the gradient by up to a quarter, or by 0.04 × 10²¹ V/m² where it is small.", "The remaining notes are on the crystal's structure and ground state.", "The crystal lies 32 meV per atom above another structure of this formula, one from the Materials Project in space group P6_3/mmc."]}, "run_times": {"this_property": ["r²SCAN single point with electric field gradients, 2 runs (4 atoms): 20 s (7,680 k-points) and 30 s (18,432 k-points) on 16 vCPUs (AMD EPYC).", "r²SCAN single point (4 atoms, 3,888 k-points): 34 s on 4 vCPUs (AMD EPYC).", "Together these used 16 vCPU-minutes."]}}